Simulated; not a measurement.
{"formula": "SrTb2O4", "space_group": "Pnma", "property": "lattice thermal conductivity", "of": {"temperature_K": 300}, "method": {"name": "the phonons' Boltzmann equation with three-phonon, four-phonon and isotope scattering, and wave-like tunnelling between branches, on forces from r²SCAN", "program": "Our DFT code, phono3py 4.13 and FourPhonon 1.3, with our own scripts for the force constants", "known_error": "In our test of r²SCAN near 300 K on 44 crystals that are bonded in three dimensions, it lay typically 13% above single crystals' measured values and 50% above polycrystals', and one in ten was off by a factor of 2."}, "notes": ["The conductivity is a mean over directions, for the perfect lattice as it is at 0 K, whether or not that survives to this temperature.", "The force constants were fitted to the forces in 50 randomly displaced supercells, with Born charges found by perturbation theory in our DFT code with r²SCAN.", "The strongest bonds set the cubic forces' share, which says little of a loosely held atom.", "The carriers' medians are weighted by the heat that each mode carries, and that of the free path needn't be the product of the other two. These medians follow whichever modes still carry the heat, so more scattering can raise them.", "The carriers' speed along a direction is only its part that way, and the figures that name no direction are of the mean.", "Branches are counted from the lowest at each wavevector.", "The phonons' mesh has 195 wavevectors, and a listed mode's share of the heat is that of all its equivalent wavevectors together. The modes nearest Γ also stand for the longer waves that the mesh misses, so their shares, and those of the lowest frequencies, depend on the mesh.", "Tunnelling between branches is in the conductivity, and is left out of the shares of the heat and of the medians.", "The 4f levels of Tb, which scatter phonons and hold heat in a real crystal, are left out.", "An element's sites are numbered in the order in which the structure lists them.", "Wavevectors q are in the reciprocal axes of the conventional cell.", "Our tests of these vibrations against measurement had no crystal with a partly filled 4f shell in the core.", "The remaining notes are on the crystal's structure and ground state.", "Tb is calculated as trivalent, with its 4f electrons held in the core, so their moment and levels are left out. Its PAW file is pslibrary's, regenerated with an added f projector that was set by agreement with VASP.", "Tb's filled 4f level can really lie above the anions' bands, and narrow the gap greatly.", "The gap in r²SCAN is usually too narrow, unless a real 4f level lies inside it."], "values": {"conductivity_W_per_m_K": 4.0, "conductivity_by_axis_W_per_m_K": {"a": 2.6, "b": 6.8, "c": 2.6}, "isotopically_pure_conductivity_W_per_m_K": 4.0, "conductivity_in_100_nm_grains_W_per_m_K": 3.0, "conductivity_by_axis_within_one_100_nm_grain_W_per_m_K": {"a": 1.9, "b": 5.1, "c": 1.9}, "frequency_below_which_heat_is_carried_in_100_nm_grains_cm-1": {"50%": 80, "90%": 163}, "percent_of_heat_by_the_lowest_three_branches_in_100_nm_grains": 38, "lattice_thermal_diffusivity_mm2_per_s": 1.7, "isochoric_heat_capacity_MJ_per_m3_K": 2.37, "heat_carriers": {"median_free_path_nm": 24, "median_speed_km_per_s": 2.6, "median_lifetime_ps": 8.1, "percent_of_heat_capacity_that_carries_half_the_heat": 0.86}, "heat_carriers_along_the_best_direction": {"median_speed_km_per_s": 2.0, "median_lifetime_ps": 4.9, "percent_of_heat_capacity_that_carries_half_the_heat": 1.3}, "heat_carriers_along_the_worst_direction": {"median_speed_km_per_s": 2.1, "median_lifetime_ps": 13, "percent_of_heat_capacity_that_carries_half_the_heat": 0.2}, "frequency_below_which_heat_is_carried_cm-1": {"50%": 58, "90%": 145}, "percent_of_heat_by_frequency_cm-1": {"0 to 20": 4, "20 to 40": 21, "40 to 60": 26, "60 to 80": 11, "80 to 100": 10, "100 to 120": 9, "120 to 140": 7, "140 to 160": 4, "160 to 180": 2, "180 to 200": 1, "over 200": 5}, "percent_of_heat_by_branch": {"1": 16, "2": 21, "3": 14, "4": 2, "5": 5, "6": 2, "7 to 84": 39}, "modes_that_carry_the_most_heat": [{"branch": 3, "at": "q = (0, 1/13, 0)", "equivalent_wavevectors": 2, "frequency_cm-1": 45, "speed_km_per_s": 5.9, "lifetime_ps": 45, "percent_of_heat": 7.7}, {"branch": 2, "at": "q = (1/5, 1/13, 1/3)", "equivalent_wavevectors": 8, "frequency_cm-1": 42, "speed_km_per_s": 2.9, "lifetime_ps": 26, "percent_of_heat": 3.7}, {"branch": 3, "at": "q = (1/5, 1/13, 0)", "equivalent_wavevectors": 4, "frequency_cm-1": 52, "speed_km_per_s": 5.2, "lifetime_ps": 14, "percent_of_heat": 3.2}, {"branch": 2, "at": "q = (0, 1/13, 1/3)", "equivalent_wavevectors": 4, "frequency_cm-1": 37, "speed_km_per_s": 2.8, "lifetime_ps": 37, "percent_of_heat": 2.9}, {"branch": 1, "at": "q = (1/5, 0, 0)", "equivalent_wavevectors": 2, "frequency_cm-1": 18, "speed_km_per_s": 2.6, "lifetime_ps": 67, "percent_of_heat": 2.0}, {"branch": 5, "at": "q = (0, 1/13, 1/3)", "equivalent_wavevectors": 4, "frequency_cm-1": 65, "speed_km_per_s": 4.8, "lifetime_ps": 8.4, "percent_of_heat": 1.9}, {"branch": 2, "at": "q = (1/5, 0, 0)", "equivalent_wavevectors": 2, "frequency_cm-1": 19, "speed_km_per_s": 2.7, "lifetime_ps": 61, "percent_of_heat": 1.9}, {"branch": 1, "at": "q = (1/5, 1/13, 0)", "equivalent_wavevectors": 4, "frequency_cm-1": 29, "speed_km_per_s": 2.8, "lifetime_ps": 27, "percent_of_heat": 1.8}], "heat_capacity_weighted_anharmonic_linewidth_percent_of_frequency": 2.9, "cubic_forces_at_classical_thermal_displacements_percent_of_harmonic": 15, "four_phonon_percent_of_heat_carrying_phonons_scattering": 11, "tunnelling_percent_of_conductivity": 11}, "structure": {"cell": {"a": 10.082, "b": 3.433, "c": 11.969}, "sites": [["Sr", "4c", 0.2486, 0.25, 0.1494], ["Tb", "4c", 0.0799, 0.25, 0.3885], ["Tb", "4c", 0.0756, 0.25, 0.8885], ["O", "4c", 0.0734, 0.25, 0.5784], ["O", "4c", 0.287, 0.25, 0.8229], ["O", "4c", 0.3722, 0.25, 0.5191], ["O", "4c", 0.4878, 0.25, 0.2837]], "relaxed_in": "r²SCAN", "starting_structure": "a measured one from the Crystallography Open Database"}, "ground_state": {"method": "r²SCAN", "program": "our DFT code", "energy_above_hull_meV_per_atom": 0, "magnetic_order_without_4f_moments": "none"}, "notes_on_the_results": {"notes": ["The conductivity would be 12% higher without four-phonon scattering, and 1% lower in the relaxation-time approximation.", "Our own correction for the longest sound waves, which phono3py's mesh samples poorly, gives 14% of the conductivity.", "The grains' walls are taken to scatter every phonon. The conductivity in grains includes 0.44 W/(m K) of tunnelling, which was calculated again with the walls' scattering added to the modes' widths. The values by axis within one grain include tunnelling.", "Tunnelling isn't calculated again for the mean values without four-phonon scattering and with one isotope of each element, but is held at 0.44 W/(m K).", "By the fitted force constants, the lowest optical mode at Γ is 59 cm⁻¹, moving the atoms mostly along b, with 81% of its kinetic energy on Tb (81% on Tb1) and 12% on Sr; and the lowest mode of the waves that double the cell, at q = (0, 0, 1/2), is 37 cm⁻¹, moving the atoms mostly along a, with 70% of its kinetic energy on Tb (37% on Tb1 and 33% on Tb2), 18% on Sr and 13% on O. Under 40 cm⁻¹ the fit can be off by tens of cm⁻¹, and can hide a weak instability. A mode can be low because its atoms are heavy, so these shares needn't show which atom is held most loosely.", "A separate calculation of its harmonic spectrum, by frozen waves, found no imaginary mode at its own wavevectors."]}, "run_times": {"this_property": ["Drawing of randomly displaced supercells: 2 s on 4 vCPUs (AMD EPYC).", "Our DFT code, r²SCAN single point, 54 runs: from 9 s (140 atoms, 1 k-point) to 30 s (140 atoms, 4 k-points) on 16 vCPUs (AMD EPYC), summing to 15 min.", "Our DFT code, r²SCAN DFPT permittivity and Born charges with their ground state (28 atoms, 24 k-points, 128-point k-mesh for the field's response in a reduced basis): 4.8 min on 16 vCPUs (AMD EPYC).", "phono3py and FourPhonon, phonon Boltzmann transport with three-phonon scattering and randomly sampled four-phonon processes, after a fit of force constants to given forces (28 atoms, 195 three-phonon q-points): 6.3 min on 16 vCPUs (AMD EPYC).", "Together these used 6.9 vCPU-hours."]}}